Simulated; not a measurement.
{"step": "CCCH2CHC(O)O* → CCCH2CC(O)O* + H*", "face": "Ir(100)", "about": "Part of a network of reactions for the thermal atomic layer deposition of Ir on itself. The slab was cut from the crystal at rev-vdW-DF2's lattice (a = 3.859 Å), and is 7.7 Å thick, with its lowest 60% of atoms held. In rev-vdW-DF2 its surface energy is 22% above that of the lowest face that was tried, (111). In rev-vdW-DF2's tests of this slab with Cl, CO and an adatom, a finer k-mesh than the energies' moved an energy of adsorption by up to 0.009 eV (0.5%), a wider cell (where the site was the same) by 0.02 eV (0.9%), and more held layers by 0.06 eV (3.3%), where the percentages are of those energies' mean size. This face is as it was cut. A real clean Ir(100) takes on a denser, nearly hexagonal top layer, which many adsorbates undo, and which wasn't calculated.", "method": "Plane-wave PAW DFT in our DFT code. rev-vdW-DF2 made the structures and vibrations, from starts that learned potentials proposed, and r²SCAN+rVV10, optB88-vdW and RPBE are single points on those structures. optB88-vdW is close kin to rev-vdW-DF2, so their agreement shows little, and RPBE has no dispersion, so it binds large fragments too weakly. A star marks what is adsorbed. Each fragment is alone in its cell on a clean face, where a film that grows is crowded and rough. Energies are electronic, with no zero-point energy unless they say so. The slab is Ir80, with its lowest 48 atoms held, in a cell of 1.19 nm² by 25 Å, with a dipole correction. Its k-mesh is 2×2 shifted for structures and 3×3 shifted for energies, which are extrapolated from a Gaussian smearing of 0.2 eV. Each energy had a search for lower electronic states. rev-vdW-DF2's also tested for a magnet, and the other methods have spin only where it found one. Wavenumbers are with the slab held still, so by the reduced mass the stretch of a bond to one of its atoms is too low, by up to about half where that atom is much the lighter. Reactants and products are each at their lowest found, and apart, from runs that aren't among those timed here. Atoms count as bonded within 1.22 times the sum of their covalent radii plus 0.1 Å, and hollows of different stacking aren't told apart.", "search": "The learned potential PET-MAD began 18 scans and 40 guesses with the bonds half made, and refined the lowest, which it also tried at 24 other places. Another learned potential climbed from 32 copies of the lowest tops. DFT tried 2 of the lowest paths, and a lower one may exist. Moves between sites and conformers are taken to be faster than the step. One calculator jumped between all these structures, which is the likely cause of any warning on its trajectory's energy.", "known_errors": ["Against 15 barriers of small molecules on Ru, Rh, Ir and NiAl, derived from measurements (three are those of functionals that match molecular beams, one of them RPBE), the mean absolute error was 0.41 eV (46% of the mean size) in rev-vdW-DF2, 0.50 (55%) in r²SCAN+rVV10, 0.35 (39%) in optB88-vdW and 0.16 (18%) in RPBE. On average rev-vdW-DF2 put the 7 from the gas 0.56 eV (77%) too low, the 5 splittings on the surface 0.29 eV (31%) too low and the 3 recombinations 0.28 eV (22%) too high. In rev-vdW-DF2, 29 differences between them of over 0.2 eV (0.87 on average) were 58% off, and 86% had the right sign. So rev-vdW-DF2 missed our pass mark (0.2 eV and 25%, with differences under 50% off and 85% right in sign). RPBE met it. Trends between faces are barely tested. No measured case had a halogen, a precursor or a large ligand, or was on Mo or a silicide.", "A random 162 steps were searched again on PET-MAD alone, about three times as hard and from another seed. In rev-vdW-DF2 its top was over 0.1 eV lower (about 14% of a typical barrier) in 24, and that much higher in 11. Only 10 of the lower ones were converged saddles that lead to the products, and those were at most 0.5 eV lower.", "As a test of the program alone, VASP made r²SCAN+rVV10 single points on the same structures for 1099 steps of smaller fragments without spin. Its barriers differed from our DFT code's by a mean 0.004 eV (0.6% of their mean size), and by at most 0.03."], "outcome": "The top is a saddle that was converged on DFT's forces, with a negative curvature along its mode. DFT relaxations from its two sides gave the structures before and after it. Those could stop at 0.05 eV/Å, so either may be a shelf and no true minimum.", "top_above_the_reactants_eV": {"rev-vdW-DF2": 0.52, "r²SCAN+rVV10": 0.56, "optB88-vdW": 0.59, "RPBE": 0.39, "range": "0.20 eV, 39% of their mean size (0.07 eV without RPBE)"}, "reaction_energy_eV": {"rev-vdW-DF2": -0.23, "r²SCAN+rVV10": -0.23, "optB88-vdW": -0.15, "RPBE": -0.35, "range": "0.20 eV, 83% of their mean size (0.08 eV without RPBE)", "signs": "agree"}, "rates": {"about": "By transition-state theory, at kT/h over the highest in free energy of the top and the two sides, with no tunnelling, diffusion or count of equivalent paths. Where two fragments meet, a constant is per site, and is to be multiplied by both coverages. The adsorbate's atoms vibrate harmonically on a rigid slab, with imaginary modes and those under 50 cm⁻¹ raised to that, which understates the entropy of what is loosely bound.", "°C": [200, 300, 400], "forward": {"rev-vdW-DF2_zero_point_change_to_the_top_eV": -0.17, "rev-vdW-DF2_prefactor_over_the_top_at_300_°C_per_s": "3.6e+13", "log10_rate_constant_per_s": {"rev-vdW-DF2": [9.8, 10.5, 11.1], "r²SCAN+rVV10": [9.3, 10.2, 10.7], "optB88-vdW": [9.0, 9.9, 10.5], "RPBE": [11.2, 11.7, 12.1], "range": [2.2, 1.8, 1.6], "range_without_RPBE": [0.8, 0.6, 0.6]}}, "backward": {"rev-vdW-DF2_zero_point_change_to_the_top_eV": 0.0, "rev-vdW-DF2_prefactor_over_the_top_at_300_°C_per_s": "1.1e+13", "log10_rate_constant_per_s": {"rev-vdW-DF2": [5.1, 6.5, 7.5], "r²SCAN+rVV10": [4.6, 6.1, 7.1], "optB88-vdW": [5.1, 6.5, 7.5], "RPBE": [5.2, 6.6, 7.6], "range": [0.6, 0.5, 0.5], "range_without_RPBE": [0.5, 0.4, 0.4]}}}, "in_rev-vdW-DF2": {"apart": {"CCCH2CHC(O)O*": "C to 2 Ir (×2); C to 1 Ir; O to 1 Ir; O to 2 Ir", "CCCH2CC(O)O*": "C to 2 Ir (×3); O to 2 Ir", "H*": "H to 2 Ir"}, "along_the_path": {"before": {"eV_against_the_top_on_the_structures_mesh": -0.13, "parting_C6–H7_Å": 1.17, "bonded": "C to 2 Ir (×3); H to 1 Ir; O to 2 Ir"}, "top": {"eV_against_the_top_on_the_structures_mesh": 0.0, "parting_C6–H7_Å": 1.48, "bonded": "C to 2 Ir (×3); H to 1 Ir; O to 2 Ir"}, "after": {"eV_against_the_top_on_the_structures_mesh": -0.75, "parting_C6–H7_Å": 2.9, "bonded": "C to 2 Ir (×3); H to 2 Ir; O to 2 Ir"}}, "at_the_top": {"bonds_to_the_slab_Å": {"C1–Ir(s)": [2.01, 2.02], "C2–Ir(s)": [2.04, 2.16], "C6–Ir(s)": [2.09, 2.24], "H7–Ir(s)": [1.67], "O9–Ir(s)": [2.11, 2.15]}, "own_bonds_Å": {"C1–C2": 1.41, "C2–C3": 1.52, "C3–C6": 1.55, "C6–C8": 1.51, "C8–O9": 1.39, "C8–O10": 1.21}, "bader_charge_e": -1.05, "bader_charges_e": {"C1": -0.28, "C2": -0.25, "C3": 0.09, "C6": -0.21, "C8": 1.49, "O9": -0.97, "O10": -1.08}, "work_function_eV": {"clean": 5.81, "with_it": 5.75}, "d_band_centre_of_the_bonded_atoms_when_clean_eV": -2.02, "largest_move_of_a_slab_atom_Å": 0.16, "wavenumbers_cm-1": "752i 52 160 205 268 276 299 322 383 398 433 481 509 569 584 679 749 834 844 925 957 1045 1150 1226 1298 1393 1712 1891 2951 3006", "structure_Å": "C1 0.00 0.00 1.21; C2 -0.07 -1.37 1.55; C3 0.48 -2.33 2.58; H4 0.93 -1.82 3.44; H5 -0.30 -3.02 2.94; C6 1.60 -3.01 1.74; H7 1.24 -4.44 1.80; C8 2.94 -3.03 2.43; O9 4.06 -3.15 1.62; O10 3.09 -2.92 3.63; Ir(s) -1.35 0.98 0.09; Ir(s) 1.39 0.96 0.10; Ir(s) -1.38 -1.79 0.05; Ir(s) 1.46 -1.75 0.08; Ir(s) 1.35 -4.55 0.14; Ir(s) 4.14 -4.57 0.06; Ir(s) 4.15 -1.69 0.04"}}, "run_times": ["a search for a fragment's poses with the learned potential PET-MAD (90 atoms): 553 s on 16 vCPUs (AMD EPYC).", "a search for a step's saddles with the learned potential PET-MAD (90 atoms): 1,015 s on 16 vCPUs (AMD EPYC).", "rev-vdW-DF2 search for a saddle and its ends in our DFT code, with the learned potential PET-MAD choosing the steps (90 atoms): 1,283 s on 16 vCPUs (Intel Xeon).", "rev-vdW-DF2 relaxation of a slab in our DFT code (80 atoms): 58 s on 16 vCPUs (Intel Xeon).", "rev-vdW-DF2 single point on a slab in our DFT code, with a search for lower electronic states, 3 runs (80 to 90 atoms): 29 to 641 s each on 16 vCPUs (AMD EPYC).", "r²SCAN+rVV10 single point on a slab in our DFT code, with a search for lower electronic states, 2 runs (80 to 90 atoms): 193 to 429 s each on 16 vCPUs (AMD EPYC, Intel Xeon).", "optB88-vdW single point on a slab in our DFT code, with a search for lower electronic states, 2 runs (80 to 90 atoms): 49 to 79 s each on 16 vCPUs (AMD EPYC).", "RPBE single point on a slab in our DFT code, with a search for lower electronic states, 2 runs (80 to 90 atoms): 56 to 79 s each on 16 vCPUs (AMD EPYC, Intel Xeon).", "searches for saddles and their ends with a learned potential, and not DFT (90 atoms): 19 s on one shared H100.", "rev-vdW-DF2 force constants of an adsorbate by finite differences in our DFT code, 2 runs (90 atoms): 859 to 1,474 s each on 16 vCPUs (AMD EPYC, Intel Xeon)."]}